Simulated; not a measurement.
{"formula": "MgCd4Te5", "space_group": "R3m", "property": "point defect", "of": {"defect": "Li on Mg's site"}, "method": {"name": "HSE06 supercell at one k-point, with the atoms held where r²SCAN+rVV10 left them after a search in PBEsol, and corrected for its size", "program": "VASP 6.6.1, with our DFT code for the band gap and the permittivities, and pydefect 0.10.1 for the correction", "known_error": "Only two deep acceptors' levels were checked, which were 0.06 and 0.13 eV deeper than measured."}, "notes": ["Charges from +1 to −1 were calculated, in a supercell of 70 atoms whose images lie 12.2 Å apart. There, at one mean-value k-point, away from Γ, VASP relaxed ten defect structures with PBEsol, and then, with r²SCAN+rVV10, the best at each charge that the defect held. A relaxation stops, often at its first step in the second functional, once it is predicted to gain under 4 meV more in the first or 8 meV in the second, and that gain is counted. One that runs out of steps may have up to 50 meV left. The size correction (after Kumagai and Oba) uses a static permittivity of 9.6 to 9.8 by axis.", "This Li has no valence electron left to give once the defect's charge is −1, so at +1 the further holes are on the host's atoms. Only the nearest neighbours are listed, so longer bonds may be left out.", "The remaining notes are on the crystal's structure and ground state.", "The gap in r²SCAN+rVV10 is typically 20 to 30% too narrow, by our tests.", "With spin–orbit coupling a gap in r²SCAN+rVV10 is usually too narrow, so it needn't be nearer the real one than the gap without."], "caution": "Some of these results are doubtful; see the notes after them.", "values": {"host_band_gap_eV": 1.78, "stable_charges": [1, 0, -1], "transition_levels": [{"charges": "+1/0", "above_valence_band_eV": 0.07, "below_conduction_band_eV": 1.72}, {"charges": "0/-1", "above_valence_band_eV": 0.09, "below_conduction_band_eV": 1.69, "kind": "shallow acceptor"}]}, "structure": {"cell": {"a": 4.601, "c": 56.287}, "sites": [["Mg", "3a", 0, 0, 0], ["Cd", "3a", 0, 0, 0.1998], ["Cd", "3a", 0, 0, 0.3991], ["Cd", "3a", 0, 0, 0.6001], ["Cd", "3a", 0, 0, 0.7995], ["Te", "3a", 0, 0, 0.1496], ["Te", "3a", 0, 0, 0.3488], ["Te", "3a", 0, 0, 0.5499], ["Te", "3a", 0, 0, 0.7493], ["Te", "3a", 0, 0, 0.9504]], "relaxed_in": "r²SCAN+rVV10", "starting_structure": "a calculated one from the Alexandria database"}, "ground_state": {"method": "r²SCAN+rVV10", "program": "our DFT code", "energy_above_hull_meV_per_atom": 1, "magnetic_order": "none"}, "notes_on_the_results": {"notes": ["VASP then ran HSE06 on four of the defect's structures and on the perfect cell, with the atoms held. Those are the states that were stable in r²SCAN or might become so, and the hybrid hasn't tested any other charge. The valence-band top is the perfect cell's highest level, moved by r²SCAN's step from its k-point to the true top, and the gap of 1.8 eV is HSE06's by our DFT code. These values leave out spin–orbit coupling, which narrows the ground state's gap by 0.26 eV.", "As the Fermi level rises through the gap, the defect's charge goes from +1 to 0, then −1. (+1/0) lies 0.07 eV above the valence-band top and 1.72 eV below the conduction-band bottom. (0/−1) is shallow: no deeper state of its hole was found, and a hydrogen-like model with a calculated band mass of 0.62 free-electron masses binds it by roughly 0.089 eV.", "Counting from the valence-band top, the study from r²SCAN+rVV10's energies, in the same gap, has (0/−1) shallow, about 0.089 eV from the valence-band top by a hydrogen-like model.", "At a charge of −1, it has 4 Te at 2.73 Å, where Mg had 4 Te at 2.79 Å. At a charge of +1, it has 4 Te at 2.63 to 2.81 Å, where Mg had 4 Te at 2.79 Å, and lies 0.6 Å off the site, and 2 Te atoms have moved 0.8 to 0.9 Å off their sites, and two Te have formed a bond of 2.86 Å.", "These further numbers aren't settled. Another state at a charge of 0 isn't counted, since some of the charge is in a band. If it is counted, then by HSE06's own states, at +1, 0 and −1, the metastable (0/−1) lies 0.05 eV above the valence-band top. The energy of so spread a hole depends on the cell. At its one k-point, the perfect crystal's highest filled level lies 0.12 eV below the valence-band top, and the hole gains up to 0.05 eV by exchange with itself.", "A shallow level's depth isn't the hybrid's own, since the model takes its mass and permittivity from the study in r²SCAN. The level (+1/0) lies so near the valence-band top that the charge +1 may not be stable."]}, "run_times": {"this_property": ["Our DFT code, r²SCAN single point, 2 runs (10 atoms): 10 s (25 k-points) and 19 s (128 k-points) on 4 vCPUs (AMD EPYC).", "Our DFT code, r²SCAN single point with band energies, 3 runs (10 atoms): from 15 s (25 k-points, bands at 7 k-points) to 30 s (64 k-points, bands at 4 k-points) on 4 vCPUs, summing to 71 s.", "Our DFT code, HSE06 single point (10 atoms, 49 k-points): 62 s on 16 vCPUs (AMD EPYC).", "Our DFT code, r²SCAN DFPT Γ-point phonons, permittivity and Born charges with their ground state (10 atoms, 100 k-points, further k-points of its own for the field's response): 2.1 min on 16 vCPUs (AMD EPYC).", "pydefect, finite-size charge corrections, 14 runs: 2 to 4 s each on 4 vCPUs (AMD EPYC), summing to 37 s.", "Its runs, timed or not, include those on the perfect crystal, and the semilocal search for the defect's structures."]}}